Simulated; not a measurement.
{"formula": "AgNi2F6", "space_group": "P-1", "property": "magnetic ordering temperature, exchange couplings and magnons", "method": {"name": "r²SCAN+U (U = 2.4 eV on Ni) fit to collinear orders' energies, with a classical Monte Carlo", "program": "The DFT code and UppASD 6.0.2", "known_error": "On oxides and fluorides with a U it was mostly too low, and came within a quarter of the measured ordering temperature for 7 of 9 in our first test but only 1 of 11 in a second, where it gave 0.1 to 2 times the measured one, and it was far too high for a ferromagnetic iodide."}, "notes": ["These values belong to the calculated collinear order, which may well not be the real one, and another order would have others.", "The couplings are from the energies of collinear orders, with the relaxed crystal held. 33 runs were made, in cells of up to 54 atoms. The k-meshes have 36 to 72 points.", "In a ferrimagnet the Curie–Weiss temperature describes only the susceptibility far above the transition, and says little about the transition itself.", "The Curie–Weiss temperature is much rougher than an ordering temperature, and can have the wrong sign where couplings compete.", "A coupling's neighbours are the number of such pairs that an atom of its first site has, on average.", "With a U the couplings and magnons may still be too strong. Classical spins order too low, which can hide that in the temperature.", "An element's sites are numbered as they come in the structure.", "The remaining notes are on the crystal's structure and ground state.", "r²SCAN+U can choose the wrong magnetic order, or give one to a crystal that really has none."], "caution": "The crystal's structure or ground state is in some doubt; see the notes after the results.", "values": {"curie_temperature_K": 71, "mean_field_temperature_K": 138, "curie_weiss_temperature_K": -80, "model_keeps_the_order": true, "magnon_bandwidth_meV": 122, "spin_wave_stiffness_meV_Å2": 57, "exchange_stiffness_pJ_per_m": 0.74, "mean_spins_with_what_they_induce_μB": {"Ag1": 1.0, "Ag2": 1.0, "Ni1": 2.0, "Ni3": 2.0, "Ni2": 2.0}, "chief_couplings": [{"pair": "Ni2–Ni2", "distance_Å": 3.0, "neighbours": 1, "spins": "parallel", "J_meV": -1.7}, {"pair": "Ni1–Ni1", "distance_Å": 3.02, "neighbours": 1, "spins": "parallel", "J_meV": -2.5}, {"pair": "Ni3–Ni2", "distance_Å": 3.08, "neighbours": 1, "spins": "parallel", "J_meV": -2.1}, {"pair": "Ag1–Ni1", "distance_Å": 3.11, "neighbours": 2, "spins": "parallel", "J_meV": 1.1}, {"pair": "Ag1–Ni3", "distance_Å": 3.12, "neighbours": 2, "spins": "parallel", "J_meV": 2.1}, {"pair": "Ag1–Ni2", "distance_Å": 3.16, "neighbours": 2, "spins": "parallel", "J_meV": 2.1}, {"pair": "Ni1–Ni3", "distance_Å": 3.19, "neighbours": 1, "spins": "parallel", "J_meV": -2.7}, {"pair": "Ag2–Ni3", "distance_Å": 3.7, "neighbours": 1, "spins": "opposed", "J_meV": -4.6}, {"pair": "Ag2–Ni3", "distance_Å": 3.74, "neighbours": 1, "spins": "opposed", "J_meV": -7.3}, {"pair": "Ag2–Ni3", "distance_Å": 3.91, "neighbours": 1, "spins": "opposed", "J_meV": 0.46}, {"pair": "Ag2–Ni1", "distance_Å": 3.74, "neighbours": 1, "spins": "opposed", "J_meV": -6.8}, {"pair": "Ag2–Ni1", "distance_Å": 3.81, "neighbours": 2, "spins": "opposed", "J_meV": -7.9}, {"pair": "Ag2–Ni1", "distance_Å": 3.98, "neighbours": 1, "spins": "opposed", "J_meV": 0.5}, {"pair": "Ag2–Ni2", "distance_Å": 3.76, "neighbours": 1, "spins": "opposed", "J_meV": -8.1}, {"pair": "Ag2–Ni2", "distance_Å": 3.76, "neighbours": 1, "spins": "opposed", "J_meV": -7.8}, {"pair": "Ag2–Ni2", "distance_Å": 3.83, "neighbours": 1, "spins": "opposed", "J_meV": -11.8}]}, "structure": {"cell": {"a": 4.653, "b": 9.117, "c": 9.235, "alpha": 119.06, "beta": 93.68, "gamma": 90.02}, "sites": [["Ag", "1a", 0, 0, 0], ["Ag", "2i", 0.4994, 0.6677, 0.3344], ["Ni", "2i", 0.0001, 0.9992, 0.3359], ["Ni", "2i", 0.0123, 0.6597, 0.6631], ["Ni", "2i", 0.0126, 0.656, 0.9953], ["F", "2i", 0.208, 0.1273, 0.8943], ["F", "2i", 0.2149, 0.1266, 0.2427], ["F", "2i", 0.219, 0.4494, 0.2324], ["F", "2i", 0.2218, 0.7944, 0.5838], ["F", "2i", 0.2282, 0.4491, 0.9129], ["F", "2i", 0.2286, 0.1045, 0.557], ["F", "2i", 0.2322, 0.7885, 0.2272], ["F", "2i", 0.2332, 0.4476, 0.5513], ["F", "2i", 0.2402, 0.7411, 0.8763]], "relaxed_in": "r²SCAN+U (U = 2.4 eV on Ni)", "starting_structure": "a calculated one from the Alexandria database"}, "ground_state": {"method": "r²SCAN+U", "program": "dft", "energy_above_hull_meV_per_atom": 75, "magnetic_order": "ferrimagnetic", "kind_of_order_is_decided_in_this_method": false}, "notes_on_the_results": {"notes": ["They are fitted to E = −Σ J e·e over pairs of unit vectors, so a positive J favours parallel spins. There are 21 couplings, out to 4.0 Å, which take in those of longer bonds. Of the couplings, 4 are too small to tell from none, and taken as none. The fit misses the energies by 0.17 meV per spin, where those energies span 27 meV per spin. Divalent silver is like divalent copper, for which KCuF₃ came out over four times too warm, and it has hardly been tested here.", "All of one atom's couplings add up to: Ag1 +10.5, Ag2 +61.3, Ni1 +18.0, Ni3 +8.71, Ni2 +25.9 meV. In such a sum each counts as positive where it favours this order. In the model, parallel spins lie 27 meV per spin above this order, with the structure held.", "In the model this order is stable against every small turn, so no spiral, canting or other order lies lower.", "The magnons are from linear spin-wave theory without anisotropy. Their stiffness is the geometric mean of three principal values that run from 18 to 110 meV Å².", "With the same couplings, quantum spins that all had one S would have mean-field and Curie–Weiss temperatures (S + 1)/S times as large as these classical ones. But the model's moments differ in size, and if the real spins do too, no such factor holds.", "The remaining notes are on the crystal's structure and ground state.", "The crystal's relaxation began in space group P-3m1 with 27 atoms in the primitive cell, and didn't keep that symmetry.", "Another structure of this formula, one from Alexandria in space group P4_2/mnm, lies 32 meV per atom below the crystal.", "The magnetic order is undecided, since the states that were compared may fill their orbitals differently.", "The crystal has moments on Ag, which has no U, and in our tests on such compounds the gap in r²SCAN+U was typically a third of HSE06's."]}, "run_times": {"this_property": ["r²SCAN+U single point, 33 runs (spin-polarised): from 19 s (27 atoms, 72 k-points) to 3.7 min (54 atoms, 36 k-points) on 16 vCPUs, summing to 42 min.", "UppASD, classical Heisenberg Monte Carlo temperature scan with the model's ground state and spin waves (9 spins and 32 couplings per cell, supercells of some thousands of spins): 24 s on 16 vCPUs (AMD EPYC).", "Together these used 11 vCPU-hours."]}}